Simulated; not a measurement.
{"formula": "CoTiF6", "space_group": "C2/m", "property": "magnetic ordering temperature, exchange couplings and magnons", "method": {"name": "r²SCAN+U (U = 2.3 eV on Co and 1.4 eV on Ti) fit to collinear orders' energies, with a classical Monte Carlo", "program": "The DFT code and UppASD 6.0.2", "known_error": "On oxides and fluorides with a U it was mostly too low, and came within a quarter of the measured ordering temperature for 7 of 9 in our first test but only 1 of 11 in a second, where it gave 0.1 to 2 times the measured one, and it was far too high for a ferromagnetic iodide."}, "notes": ["The couplings are from the energies of collinear orders, with the relaxed crystal held. 20 runs were made, in cells of up to 32 atoms. The k-meshes have 24 to 60 points.", "The magnons are from linear spin-wave theory without anisotropy.", "The Curie–Weiss temperature is much rougher than an ordering temperature, and can have the wrong sign where couplings compete.", "A coupling's neighbours are the number of such pairs that an atom of its first site has, on average.", "With the same couplings, quantum spins S would have mean-field and Curie–Weiss temperatures (S + 1)/S times as large as these classical ones.", "With a U the couplings and magnons may still be too strong. Classical spins order too low, which can hide that in the temperature.", "The remaining notes are on the crystal's structure and ground state.", "In our tests on five chlorides and bromides, the gap in r²SCAN with a U was up to 1.5 eV too narrow. We have tested no fluoride, whose gap may be several eV too narrow.", "r²SCAN+U can choose the wrong magnetic order, or give one to a crystal that really has none."], "structure": {"cell": {"a": 9.148, "b": 5.543, "c": 5.275, "beta": 124.35}, "sites": [["Co", "2a", 0, 0, 0], ["Ti", "2d", 0, 0.5, 0.5], ["F", "4i", 0.2616, 0, 0.1667], ["F", "8j", 0.0492, 0.2611, 0.3074]], "relaxed_in": "r²SCAN+U (U = 2.3 eV on Co and 1.4 eV on Ti)", "starting_structure": "a calculated one from the Alexandria database"}, "values": {"neel_temperature_K": 4.8, "mean_field_temperature_K": 6.2, "curie_weiss_temperature_K": -6.6, "model_keeps_the_order": true, "magnon_bandwidth_meV": 1.1, "fastest_magnon_speed_km_per_s": 0.78, "slowest_magnon_speed_km_per_s": 0.6, "mean_spins_with_what_they_induce_μB": {"Co": 3.0}, "chief_couplings": [{"pair": "Co–Co", "distance_Å": 5.28, "neighbours": 2, "spins": "opposed", "J_meV": -0.02}, {"pair": "Co–Co", "distance_Å": 5.35, "neighbours": 4, "spins": "opposed", "J_meV": -0.02}, {"pair": "Co–Co", "distance_Å": 5.4, "neighbours": 4, "spins": "parallel", "J_meV": -0.02}, {"pair": "Co–Co", "distance_Å": 5.54, "neighbours": 2, "spins": "parallel", "J_meV": 0.01}, {"pair": "Co–Co", "distance_Å": 7.55, "neighbours": 2, "spins": "opposed", "J_meV": -0.19}, {"pair": "Co–Co", "distance_Å": 7.65, "neighbours": 4, "spins": "opposed", "J_meV": -0.28}]}, "ground_state": {"method": "r²SCAN+U", "program": "dft", "energy_above_hull_meV_per_atom": 0, "magnetic_order": "antiferromagnetic"}, "notes_on_the_results": {"notes": ["They are fitted to E = −Σ J e·e over pairs of unit vectors, so a positive J favours parallel spins. There are 7 couplings, out to 9.1 Å, which take in those of longer bonds. Of the couplings, 1 is too small to tell from none, and taken as none. The fit has no separate term for one bond within that reach, at 9.15 Å, so its coupling is either missing or taken in by others. The fit misses the energies by 0.00 meV per spin, where those energies span 1.7 meV per spin.", "All of one atom's couplings add up to: Co +1.60 meV. In such a sum each counts as positive where it favours this order. In the model, parallel spins lie 1.7 meV per spin above this order, with the structure held.", "In the model this order is stable against every small turn, so no spiral, canting or other order lies lower."]}, "run_times": {"this_property": ["r²SCAN+U single point, 6 runs (16 atoms, 48 k-points, spin-polarised): 15 to 19 s each on 4 vCPUs (AMD EPYC), summing to 1.7 min.", "r²SCAN+U single point, 14 runs (spin-polarised): from 9 s (16 atoms, 48 k-points) to 18 s (32 atoms, 3×3×3 k-mesh) on 16 vCPUs, summing to 3.0 min.", "UppASD, classical Heisenberg Monte Carlo temperature scan with the model's ground state and spin waves (2 spins and 18 couplings per cell, supercells of some thousands of spins): 23 s on 16 vCPUs (AMD EPYC).", "Together these used 60 vCPU-minutes."]}}